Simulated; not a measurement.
{"subject": "A step of wet etching: the Si–O bond of SiH–O at a corner of the cage Si₄O₆, whose other corners bear H, attacked in water by HF with H₃O⁺, with 3 further water molecules", "context": "The cluster is a free molecule that stands for one site of hydrogen silsesquioxane, with no lattice to hold it. The etchant is met in acidified HF. Clusters and etchants are crossed systematically, so this needn't be a workable etch, and one step's rate isn't a film's etch rate.", "cluster_smiles": "O1[SiH]2O[SiH]3O[SiH]1O[SiH:1](O2)[O:2]3", "etchant_smiles": "[FH:3].[OH3+]", "numbered_atoms": "1 is the centre, 2 leaves it, and 3 or an atom like it attacks. Protons on N, O, S and halogens are free to move, so the names are of the starting forms.", "total_charge": 1, "method": {"search": "A learned potential (OrbMol-v2), with a correction for the solvent that we fitted to DFT, searched at random for the complexes, intermediates and saddles, with protons passing directly or by way of the other molecules. It kept only paths on which the named etchant breaks the named bond, though a water may bind the centre too, and which leave the cluster's other bonds whole. So an attack by another of the molecules, on another bond or on a capping group may be faster. Most of that search ran on a quicker network that we taught to copy the potential, which then refined the lowest. All structures are closed shells, so no path by way of radicals, or of the solid's own electrons and holes, was searched.", "structures_and_vibrations": "B3LYP-D4 in PySCF, in a C-PCM continuum of water with SMD's radii (but at least 2 Å for metals), then converged the lowest candidates, followed each saddle downhill to both its ends by relaxations in short steps, and gave the vibrations, by differences of its forces. Its basis is def2-SVP on H to F, and def2-TZVP on heavier atoms without the main groups' f functions, with diffuse functions on N, chalcogens and halogens. Every structure, vibration and energy here is from DFT or beyond. ", "energies": "Final energies are single points by PySCF, in the def2-TZVPD basis with density fitting, in SMD's continuum of water at 25 °C, with SMD18's radii for Br and I and at least 2 Å for each metal. Elements past Kr have def2's scalar-relativistic core potentials, and there is no other relativity, no spin–orbit coupling and no counterpoise correction. The second continuum is C-PCM, with 1.2 times the van der Waals radii (1.32 Å for H, and at least 2.4 Å for metals) and no surface tensions. The values in a vacuum are on the same structures. There most ions with two or more negative charges don't bind their last electrons, which only the basis holds in. CCSD(T) is a composite estimate of its basis limit in a vacuum, with ωB97M-V's solvation energy added: Hartree–Fock in quadruple zeta, MP2's correlation extrapolated from triple and quadruple zeta (both by PySCF), and Psi4's DLPNO-CCSD(T) less its local MP2 in triple zeta, with its normal cut-offs, but for a tight one on pairs and looser ones on triples. The bases are jun-cc-pV(n+d)Z for H, B to F and Al to Cl, cc-pwCVnZ for the d block, and aug-cc-pwCVnZ less its highest diffuse shell for the heavier p block, with core potentials from Cu on. The d block's outer cores and the heavier p block's d shells are correlated, and other cores are frozen. On 14 small reactions of ours, the local approximation was 0.014 eV (0.6% of their mean size) from canonical CCSD(T) on average, and at most 0.04 eV (3%), and bound every complex a little too weakly.", "charges_and_bond_orders": "Charges, Wiberg's bond orders (both in intrinsic atomic orbitals) and frontier levels are ωB97M-V's in SMD. Atoms are numbered by their lines in that point's own structure, and angles are in degrees.", "free_energies": "A free energy adds to each method's energy the zero-point and thermal terms of a rigid rotor and harmonic oscillator, with Grimme's free-rotor entropy for soft modes, at 1 mol/L. Each state is the lowest arrangement that was found for it, with no symmetry number or entropy of conformers, so values are for one bond. Changes of conformer and of hydrogen bonds, the moves of protons away from an intermediate's centre or within the reactants' and products' complexes, and a metal's uptake of water are all taken to be fast.", "barriers_and_rates": "The barrier is the largest rise in free energy along the path, from the separate reactants, their complex, or any intermediate that is reached before that rise's top. B3LYP-D4, with estimated thermal terms, judges which minima off the path are so reached. But where such a minimum seemed deep enough to raise the barrier, and its way in lay within about 30 kJ/mol of that top, ωB97M-V at 25 °C settles it for all methods. Every method's barrier is along the path that is lowest by ωB97M-V, which needn't be its own lowest. Rates are Eyring's, with no tunnelling or recrossing. The continuum is that of pure water at 25 °C at every temperature, which is a rough stand-in for a hot or concentrated bath, and its own entropy is counted in the energy. Bringing molecules together costs a gas's entropy here, so a barrier from the separate reactants probably grows too fast with temperature, by roughly 15 kJ/mol in 100 K, and these rates give no reliable activation energy."}, "known_errors": "These calculations missed their check against measurements, in every method. On 31 measured rates of molecules in water, ωB97M-V's barriers are 13 kJ/mol (17%) off on average, which is over a hundredfold in rate. It orders 49 of 53 clearly different pairs of molecules' rates rightly, but its differences are about as far off as the measured ones are large. Against 19 etch rates of Si, Ge and their compounds, each taken as one site's barrier, it's 27 kJ/mol (30%) off, and orders only 16 of 21 clear pairs rightly, so it doesn't predict selectivities. Its 22 activation energies are 30 kJ/mol (51%) too low on average. No molecule tested an oxidation, fluoride's attack on Si, or any bond of Si or Ge but Si–O, and nothing tested HfO₂, ZrO₂, a low-k film or any III–V compound but AlN. For Si–O bonds, ωB97M-V's barriers are 13 kJ/mol (19%) too high on average for four methylsiloxanes with H₃O⁺ and OH⁻, but 30 (30%) too low against six etch rates of silica. In our own tests, three new searches in place of the one, with an earlier and less thorough way of following them up, moved 102 barriers by 4 kJ/mol (6%) on average, 13 of them by over 10, and by at most 26. Converging and vibrating the structures again in a triple-zeta basis on every atom moved 21 smaller cases' barriers by 1.2 kJ/mol (1.4%) on average, and by at most 4. The forces leave out the grid's response. Adding it, on a finer grid, moved 34 structures' free energies by 0.3 kJ/mol on average (0.4% of a typical barrier), and by at most 3.", "separate_reactants": {"about": "The zero of every level is the cluster alone at 1 mol/L, and the etchant together with its waters at 1 mol/L, each in the continuum. That leaves out the coming together of HF and H₃O⁺ from a dilute bath, whose free energy is +21 kJ/mol by ωB97M-V at 1 mol/L, from three waters round each.", "cluster": {"centre": "Si8", "centre's_charge": 1.65, "centre's_neighbours": [{"atoms": "Si8–O10", "group": "O(Si), which leaves", "length_ang": 1.66, "bond_order": 0.71, "charge": -1.01, "hydrogen_bonds_accepted": 0}, {"atoms": "Si8–O7", "group": "O(Si)", "length_ang": 1.66, "bond_order": 0.71, "charge": -1.01, "hydrogen_bonds_accepted": 0, "angle_from_the_leaving_atom": 105}, {"atoms": "Si8–O9", "group": "O(Si)", "length_ang": 1.66, "bond_order": 0.71, "charge": -1.01, "hydrogen_bonds_accepted": 0, "angle_from_the_leaving_atom": 105}, {"atoms": "Si8–H14", "group": "H", "length_ang": 1.455, "bond_order": 0.89, "charge": -0.14, "angle_from_the_leaving_atom": 114}], "highest_filled_eV": -12.012, "lowest_empty_eV": 0.923}, "etchant_with_its_waters": {"molecules": "HF + H₃O⁺ + 3 H₂O", "highest_filled_eV": -12.274, "imaginary_modes_counted_as_real_per_cm": ["30i"]}}, "mechanism": "associative: the centre takes a new group, and the bond breaks afterwards", "lowest_path_found": [{"point": "the reactants' complex", "molecules": "Si₄H₄O₆ + HF + H₃O⁺ + 3 H₂O", "free_energy_at_25_C_kJ_per_mol": {"ωB97M-V": 37.0, "PBE0-D3(BJ)": 31.5, "r²SCAN-D4": 35.1, "LC-ωPBE-D3(BJ)": 35.4, "ωB97M-V in C-PCM": 39.2}, "energy_without_thermal_terms_by_ωB97M-V_kJ_per_mol": -23.8, "centre": "Si8", "centre's_charge": 1.65, "centre's_neighbours": [{"atoms": "Si8–O10", "group": "O(Si), which leaves", "length_ang": 1.67, "bond_order": 0.69, "charge": -1.0, "hydrogen_bonds_accepted": 1}, {"atoms": "Si8–O7", "group": "O(Si)", "length_ang": 1.657, "bond_order": 0.71, "charge": -1.01, "hydrogen_bonds_accepted": 0, "angle_from_the_leaving_atom": 104}, {"atoms": "Si8–O9", "group": "O(Si)", "length_ang": 1.656, "bond_order": 0.72, "charge": -1.01, "hydrogen_bonds_accepted": 0, "angle_from_the_leaving_atom": 104}, {"atoms": "Si8–H19", "group": "H", "length_ang": 1.454, "bond_order": 0.9, "charge": -0.13, "angle_from_the_leaving_atom": 113}]}, {"point": "saddle 1", "what": "Between the two ends of its descents, Si8–F11 forms and H20 moves from F11 to O14.", "unstable_mode_per_cm": "137i", "that_mode_mostly_changes": ["Si8–F11", "F11–H20"], "free_energy_at_25_C_kJ_per_mol": {"ωB97M-V": 45.3, "PBE0-D3(BJ)": 45.4, "r²SCAN-D4": 41.4, "LC-ωPBE-D3(BJ)": 46.2, "ωB97M-V in C-PCM": 59.7}, "energy_without_thermal_terms_by_ωB97M-V_kJ_per_mol": -20.3, "centre": "Si8", "centre's_charge": 1.62, "centre's_neighbours": [{"atoms": "Si8–O10", "group": "O(Si), which leaves", "length_ang": 1.671, "bond_order": 0.69, "charge": -1.01, "hydrogen_bonds_accepted": 0}, {"atoms": "Si8–O7", "group": "O(Si)", "length_ang": 1.671, "bond_order": 0.69, "charge": -1.01, "hydrogen_bonds_accepted": 0, "angle_from_the_leaving_atom": 107}, {"atoms": "Si8–O9", "group": "O(Si)", "length_ang": 1.707, "bond_order": 0.64, "charge": -1.02, "hydrogen_bonds_accepted": 0, "angle_from_the_leaving_atom": 100}, {"atoms": "Si8–F11", "group": "F", "length_ang": 2.27, "bond_order": 0.18, "charge": -0.58, "hydrogen_bonds_accepted": 2, "angle_from_the_leaving_atom": 83}, {"atoms": "Si8–H19", "group": "H", "length_ang": 1.451, "bond_order": 0.89, "charge": -0.15, "angle_from_the_leaving_atom": 121}], "other_changing_bonds": [{"atoms": "F11–H20", "length_ang": 1.274, "bond_order": 0.29}, {"atoms": "O14–H20", "length_ang": 1.102, "bond_order": 0.53}]}, {"point": "intermediate 1", "what": "an adduct", "molecules": "Si₄H₄O₆F⁻ + 2 H₃O⁺ + 2 H₂O", "free_energy_at_25_C_kJ_per_mol": {"ωB97M-V": 40.4, "PBE0-D3(BJ)": 42.2, "r²SCAN-D4": 40.4, "LC-ωPBE-D3(BJ)": 43.0, "ωB97M-V in C-PCM": 57.8}, "energy_without_thermal_terms_by_ωB97M-V_kJ_per_mol": -32.3, "centre": "Si8", "centre's_charge": 1.64, "centre's_neighbours": [{"atoms": "Si8–O10", "group": "O(Si), which leaves", "length_ang": 1.739, "bond_order": 0.58, "charge": -0.98, "hydrogen_bonds_accepted": 1}, {"atoms": "Si8–O7", "group": "O(Si)", "length_ang": 1.777, "bond_order": 0.55, "charge": -1.04, "hydrogen_bonds_accepted": 0, "angle_from_the_leaving_atom": 93}, {"atoms": "Si8–O9", "group": "O(Si)", "length_ang": 1.694, "bond_order": 0.66, "charge": -1.01, "hydrogen_bonds_accepted": 0, "angle_from_the_leaving_atom": 106}, {"atoms": "Si8–F11", "group": "F", "length_ang": 1.772, "bond_order": 0.43, "charge": -0.6, "hydrogen_bonds_accepted": 1, "angle_from_the_leaving_atom": 88}, {"atoms": "Si8–H19", "group": "H", "length_ang": 1.469, "bond_order": 0.86, "charge": -0.19, "angle_from_the_leaving_atom": 127}]}, {"point": "saddle 2", "what": "Between the two ends of its descents, Si8–O10 breaks, H21 moves from O13 to O10 and H27 moves from O14 to O15.", "unstable_mode_per_cm": "274i", "that_mode_mostly_changes": ["O10–H21", "O13–H21"], "free_energy_at_25_C_kJ_per_mol": {"ωB97M-V": 33.6, "PBE0-D3(BJ)": 32.8, "r²SCAN-D4": 28.6, "LC-ωPBE-D3(BJ)": 33.6, "ωB97M-V in C-PCM": 44.6}, "energy_without_thermal_terms_by_ωB97M-V_kJ_per_mol": -25.0, "note": "By ωB97M-V, with the thermal terms, it lies under a neighbouring minimum, and so is no barrier from that side.", "centre": "Si8", "centre's_charge": 1.64, "centre's_neighbours": [{"atoms": "Si8–O10", "group": "O(Si), which leaves", "length_ang": 2.025, "bond_order": 0.35, "charge": -0.96, "hydrogen_bonds_accepted": 1}, {"atoms": "Si8–O7", "group": "O(Si)", "length_ang": 1.684, "bond_order": 0.66, "charge": -1.0, "hydrogen_bonds_accepted": 1, "angle_from_the_leaving_atom": 89}, {"atoms": "Si8–O9", "group": "O(Si)", "length_ang": 1.666, "bond_order": 0.69, "charge": -1.01, "hydrogen_bonds_accepted": 0, "angle_from_the_leaving_atom": 90}, {"atoms": "Si8–F11", "group": "F", "length_ang": 1.712, "bond_order": 0.49, "charge": -0.59, "hydrogen_bonds_accepted": 1, "angle_from_the_leaving_atom": 174}, {"atoms": "Si8–H19", "group": "H", "length_ang": 1.46, "bond_order": 0.87, "charge": -0.17, "angle_from_the_leaving_atom": 83}], "other_changing_bonds": [{"atoms": "O10–H21", "length_ang": 1.312, "bond_order": 0.32}, {"atoms": "O13–H21", "length_ang": 1.127, "bond_order": 0.5}, {"atoms": "O14–H27", "length_ang": 1.094, "bond_order": 0.54}, {"atoms": "O15–H27", "length_ang": 1.363, "bond_order": 0.29}]}, {"point": "the products' complex", "molecules": "Si₄H₅O₆F + H₃O⁺ + 3 H₂O", "free_energy_at_25_C_kJ_per_mol": {"ωB97M-V": -53.0, "PBE0-D3(BJ)": -54.9, "r²SCAN-D4": -55.1, "LC-ωPBE-D3(BJ)": -47.8, "ωB97M-V in C-PCM": -52.8}, "energy_without_thermal_terms_by_ωB97M-V_kJ_per_mol": -115.5, "centre": "Si8", "centre's_charge": 1.75, "centre's_neighbours": [{"atoms": "Si8–O10", "group": "OH(Si), which leaves", "length_ang": 4.759, "bond_order": 0, "charge": -0.91, "hydrogen_bonds_accepted": 0}, {"atoms": "Si8–O7", "group": "O(Si)", "length_ang": 1.631, "bond_order": 0.75, "charge": -1.01, "hydrogen_bonds_accepted": 0}, {"atoms": "Si8–O9", "group": "O(Si)", "length_ang": 1.644, "bond_order": 0.72, "charge": -1.0, "hydrogen_bonds_accepted": 1}, {"atoms": "Si8–F11", "group": "F", "length_ang": 1.611, "bond_order": 0.62, "charge": -0.56, "hydrogen_bonds_accepted": 1}, {"atoms": "Si8–H19", "group": "H", "length_ang": 1.457, "bond_order": 0.87, "charge": -0.17}]}], "barrier": {"at_25_C_kJ_per_mol": {"ωB97M-V": 45.3, "PBE0-D3(BJ)": 45.4, "r²SCAN-D4": 41.4, "LC-ωPBE-D3(BJ)": 46.2, "ωB97M-V in C-PCM": 59.7}, "range_over_the_methods_kJ_per_mol": 18.3, "that_range_as_percent_of_ωB97M-V's_barrier": 40, "by_ωB97M-V_it_runs": "from the separate reactants to saddle 1", "its_parts_by_ωB97M-V_kJ_per_mol": {"energy_in_a_vacuum": -4.8, "the_continuum": -15.5, "zero_point_energy": 9.0, "thermal_enthalpy": -0.7, "minus_T_times_entropy": 57.3}, "the_same_rise_by_the_structures'_B3LYP-D4_kJ_per_mol": 38.6}, "rates": [{"celsius": 25, "barrier_by_ωB97M-V_kJ_per_mol": 45.3, "log10_of_the_rate_per_second_with_1_mol_per_L_of_etchant_with_its_parts_together": {"ωB97M-V": 4.9, "PBE0-D3(BJ)": 4.8, "r²SCAN-D4": 5.5, "LC-ωPBE-D3(BJ)": 4.7, "ωB97M-V in C-PCM": 2.3}}, {"celsius": 80, "barrier_by_ωB97M-V_kJ_per_mol": 56.2, "log10_of_the_rate_per_second_with_1_mol_per_L_of_etchant_with_its_parts_together": {"ωB97M-V": 4.6, "PBE0-D3(BJ)": 4.5, "r²SCAN-D4": 5.1, "LC-ωPBE-D3(BJ)": 4.4, "ωB97M-V in C-PCM": 2.4}}], "net_reaction": {"about": "That bond's reaction with the neutral reagent, between separate molecules in the continuum with no explicit water, each at 1 mol/L but for water, which is pure. Against eight measured equilibria, ωB97M-V's net reactions are 28 kJ/mol (109%) too favourable for the four in which HF replaces a borate's OH, and 6 (47%) off on average for the rest. Against the NBS tables (Wagman et al., J. Phys. Chem. Ref. Data 11, Suppl. 2, 1982), ωB97M-V in SMD hydrates a lone HF 14 kJ/mol (43%) too weakly, and a water 4 kJ/mol (16%) too strongly, which by itself makes the side with HF too high.", "smiles": "F + O1[SiH]2O[SiH]3O[SiH]1O[SiH](O2)O3 >> O[SiH]1O[SiH]2O[SiH](F)O[SiH](O1)O2", "free_energy_at_25_C_kJ_per_mol": {"ωB97M-V": -80.1, "PBE0-D3(BJ)": -82.6, "r²SCAN-D4": -89.8, "LC-ωPBE-D3(BJ)": -77.7, "CCSD(T)": -83.3, "ωB97M-V in C-PCM": -78.9}, "energy_without_thermal_terms_by_ωB97M-V_kJ_per_mol": -110.4}, "other_saddles_or_held_points": {"about": "These are the structures' own B3LYP-D4 energies, with no thermal terms, above the reactants' complex. None is on the paths above.", "list": [{"between": ["the reactants' complex", "the products' complex"], "is_a_saddle": true, "energy_kJ_per_mol": 32.5, "changing_bonds_ang": ["Si–F 2.28", "F–H 1.10", "O–H 1.26"]}]}, "starts_in_the_search": 9596, "series": ["SiR with three bridges to the cage Si₄O₆, in which what changes is the group R on the centre", "SiH–O at a corner of the cage Si₄O₆, whose other corners bear H with each etchant"], "structures_ang": {"the separate cluster": ["O 0.835 1.598 -0.453", "Si 1.429 0.643 0.768", "O 1.654 -0.845 0.067", "Si 0.364 -1.559 -0.695", "O -0.148 -0.433 -1.802", "Si -0.524 1.090 -1.259", "O -1.654 0.845 -0.068", "Si -1.269 -0.173 1.185", "O 0.147 0.434 1.801", "O -0.835 -1.598 0.452", "H 2.621 1.178 1.409", "H 0.667 -2.859 -1.274", "H -0.961 1.999 -2.308", "H -2.328 -0.318 2.174"], "the reactants' complex": ["O 2.656 -0.917 -2.285", "Si 3.620 -0.995 -0.937", "O 3.336 0.441 -0.152", "Si 1.784 0.845 0.238", "O 0.944 0.769 -1.206", "Si 1.035 -0.650 -2.092", "O 0.528 -1.818 -1.034", "Si 1.307 -1.972 0.421", "O 2.908 -2.141 0.029", "O 1.203 -0.452 1.105", "F -2.887 -0.114 -1.489", "O -1.522 2.017 -1.205", "O -2.536 -1.435 0.443", "O -1.738 2.560 1.206", "O -1.316 0.100 2.273", "H 5.024 -1.247 -1.223", "H 1.637 2.119 0.922", "H 0.278 -0.595 -3.333", "H 0.781 -3.026 1.272", "H -2.742 -0.717 -0.605", "H -2.105 1.204 -1.351", "H -1.614 2.284 -0.169", "H -0.593 1.697 -1.322", "H -2.130 -0.884 1.171", "H -3.376 -1.776 0.792", "H -1.570 1.707 1.686", "H -1.043 3.173 1.497", "H -0.372 -0.117 2.135", "H -1.496 -0.058 3.214"], "saddle 1": ["O -2.812 -1.073 -2.035", "Si -3.154 0.557 -1.997", "O -1.754 1.271 -2.550", "Si -0.373 0.972 -1.690", "O -0.227 -0.696 -1.680", "Si -1.530 -1.590 -1.126", "O -1.799 -1.032 0.399", "Si -1.967 0.608 0.673", "O -3.244 0.949 -0.407", "O -0.710 1.363 -0.128", "F -0.350 0.203 2.214", "O 1.610 1.913 1.993", "O 3.085 1.029 0.260", "O 0.939 -1.772 1.934", "O 2.154 -1.348 -0.339", "H -4.325 0.912 -2.786", "H 0.808 1.633 -2.225", "H -1.297 -3.025 -1.199", "H -2.488 1.129 1.924", "H 0.310 -0.876 2.059", "H 0.835 1.296 2.108", "H 2.409 1.433 1.052", "H 2.071 1.934 2.847", "H 2.764 0.111 -0.014", "H 3.031 1.604 -0.524", "H 1.433 -1.690 1.054", "H 0.364 -2.555 1.873", "H 2.782 -2.002 -0.689", "H 1.434 -1.259 -1.001"], "intermediate 1": ["O 2.830 1.486 -2.113", "Si 2.594 0.156 -1.161", "O 1.914 0.763 0.247", "Si 0.550 1.712 0.121", "O 0.948 2.902 -0.946", "Si 1.459 2.377 -2.450", "O 0.341 1.309 -2.937", "Si -0.173 -0.151 -2.064", "O 1.402 -0.733 -1.842", "O -0.571 0.748 -0.629", "F -0.820 -1.591 -1.258", "O -2.892 0.381 0.389", "O -2.538 -1.202 2.371", "O 1.608 -1.263 2.197", "O -0.447 -2.303 1.163", "H 3.817 -0.591 -0.897", "H 0.083 2.203 1.412", "H 1.731 3.489 -3.354", "H -1.084 -0.488 -3.165", "H -0.547 -2.011 0.203", "H -3.264 1.241 0.661", "H -1.958 0.541 -0.011", "H -2.797 -0.217 1.219", "H -2.336 -0.763 3.216", "H -3.285 -1.799 2.553", "H 2.372 -1.860 2.224", "H 1.872 -0.518 1.616", "H 0.422 -1.887 1.567", "H -1.230 -1.933 1.668"], "saddle 2": ["O -0.331 0.705 2.016", "Si -1.891 0.227 1.639", "O -2.538 1.494 0.804", "Si -1.718 2.011 -0.545", "O -0.209 2.428 0.028", "Si 0.655 1.239 0.775", "O 0.729 -0.027 -0.277", "Si -0.595 -0.979 -0.699", "O -1.692 -0.987 0.556", "O -1.477 0.676 -1.463", "F 0.161 -2.438 -0.219", "O 1.928 0.704 -2.943", "O -0.528 1.026 -3.678", "O 1.573 -2.817 1.930", "O 1.050 -1.131 3.640", "H -2.659 -0.149 2.817", "H -2.380 3.128 -1.210", "H 1.962 1.674 1.247", "H -0.836 -1.506 -2.039", "H 1.035 -2.659 1.102", "H -1.023 0.849 -2.682", "H 1.794 0.460 -2.008", "H 2.453 1.521 -2.920", "H -0.792 0.330 -4.305", "H 0.474 0.926 -3.501", "H 2.513 -2.726 1.691", "H 1.328 -2.066 2.687", "H 0.486 -1.500 4.339", "H 0.526 -0.414 3.217"]}, "run_times": ["search by a learned potential (OrbMol-v2) plus a model of solvation (29 atoms): 767 s on 32 vCPUs (Intel Xeon).", "convergence of saddles, with the descents to their ends, by B3LYP-D4 in C-PCM water, in PySCF, 5 runs (29 atoms): 755 to 2,130 s each on 16 vCPUs (AMD EPYC, Intel Xeon).", "relaxation of the lowest candidates by B3LYP-D4 in C-PCM water, in PySCF, 3 runs (29 atoms): 610 to 632 s each on 16 vCPUs (Intel Xeon).", "vibrations by B3LYP-D4 in C-PCM water, in PySCF, 5 runs (29 atoms): 758 to 980 s each on 32 vCPUs (AMD EPYC, Intel Xeon).", "def2-TZVPD single points in PySCF, in four functionals in SMD water, and in ωB97M-V also in C-PCM and a vacuum, 8 runs (29 atoms): 760 to 924 s each on 8 vCPUs (AMD EPYC, Intel Xeon).", "search by a learned potential (OrbMol-v2) plus a model of solvation, 3 runs (14 to 16 atoms): 17 to 392 s each on 16 vCPUs (AMD EPYC).", "relaxation of the lowest candidates by B3LYP-D4 in C-PCM water, in PySCF, 2 runs (14 to 16 atoms): 33 to 161 s each on 8 vCPUs (AMD EPYC).", "vibrations by B3LYP-D4 in C-PCM water, in PySCF, 2 runs (14 to 16 atoms): 195 to 314 s each on 16 vCPUs (AMD EPYC, Intel Xeon).", "relaxation of the lowest candidates by B3LYP-D4 in C-PCM water, in PySCF, 2 runs (2 to 15 atoms): 12 to 165 s each on 4 vCPUs (AMD EPYC, Intel Xeon).", "vibrations by B3LYP-D4 in C-PCM water, in PySCF, 2 runs (2 to 15 atoms): 7 to 311 s each on 4 vCPUs (AMD EPYC).", "search by a learned potential (OrbMol-v2) plus a model of solvation (2 atoms): 11 s on 4 vCPUs (AMD EPYC).", "def2-TZVPD single points in PySCF, in four functionals in SMD water, and in ωB97M-V also in C-PCM and a vacuum, 4 runs (2 to 16 atoms): 11 to 359 s each on 4 vCPUs (AMD EPYC)."]}